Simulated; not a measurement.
{"formula": "AgCuF3", "space_group": "C2/m", "property": "magnetic ground state among collinear orders", "method": {"name": "r²SCAN", "program": "dft", "known_error": "On insulators without a U in our tests, it told rightly whether a magnet has a net moment or is an antiferromagnet in 124 of 135, missed measured ordered moments by 0.4 μB on average, and gave an order to 9 of 22 that really have none. Its competing phases and elements may have used any of our builds. Put on one zero, their energies agreed within 0.13 meV per atom in nine of ten, but about one magnetic run in fifty ended in another state."}, "notes": ["The moments are spins alone, and a site's is that within a sphere whose radius is about 0.4 of its atom's shortest bond.", "A label such as F2 counts that element's sites, in the structure's order."], "caution": "Some of these results are doubtful; see the notes after them.", "values": {"magnetic_order": "antiferromagnetic", "kind_of_order_is_decided_in_this_method": true, "net_moment_μB_per_formula_unit": 0.0, "site_moments_μB": {"Cu": [0.72, -0.72], "F2": [0.06, -0.06], "F3": [0.05, -0.05]}, "list_of_orders": [{"order": "the ground state's order (spins opposed in none of the Cu–Cu pairs at 3.13 Å, half at 3.22 Å, all at 3.88 Å and all at 5.47 Å)", "energy_meV_per_magnetic_atom": -38}, {"order": "spins opposed in none of the Cu–Cu pairs at 3.13 Å, half at 3.22 Å, all at 3.88 Å and none at 5.47 Å", "energy_meV_per_magnetic_atom": -38}, {"order": "spins opposed in all of the Cu–Cu pairs at 3.13 Å, half at 3.22 Å, all at 3.88 Å and none at 5.47 Å", "energy_meV_per_magnetic_atom": -38}, {"order": "spins opposed in all of the Cu–Cu pairs at 3.13 Å, half at 3.22 Å, all at 3.88 Å and all at 5.47 Å", "energy_meV_per_magnetic_atom": -38}, {"order": "parallel spins", "energy_meV_per_magnetic_atom": 0}]}, "structure": {"cell": {"a": 10.618, "b": 3.857, "c": 6.449, "beta": 103.38}, "sites": [["Ag", "4i", 0.1153, 0, 0.4167], ["Cu", "4i", 0.3719, 0, 0.0827], ["F", "4i", 0.14, 0, 0.9236], ["F", "4i", 0.3461, 0, 0.3602], ["F", "4i", 0.4063, 0, 0.8087]], "relaxed_in": "r²SCAN", "starting_structure": "a calculated one from the Alexandria database"}, "ground_state": {"method": "r²SCAN", "program": "dft", "energy_above_hull_meV_per_atom": 17}, "notes_on_the_results": {"notes": ["By their coarse meshes of k-points, the list's energies can be several meV off.", "The crystal lies 17 meV per atom above another structure of this formula, one from the Materials Project in space group P-1.", "Spins are parallel out to 3.14 Å, and opposed in half of the Cu–Cu pairs at 3.21 Å and in all at 3.86 Å. The spins form alternating (111) layers, 3.0 Å apart. The pairs that F bridges at over 140° are Cu–F–Cu at 3.86 Å (173°), all opposed.", "This is the lowest state found from 18 collinear starts. The list's distances and energies, per Cu, are from rougher runs with fewer k-points, on the structure relaxed from parallel spins. With the two compared states relaxed and with the full k-points, this state lies 46 meV per Cu below parallel spins. The list leaves out further states, from −1.2 up.", "Without a U, the gap in r²SCAN of a compound with moments on an open d shell can be several times too narrow."]}}